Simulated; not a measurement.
{"formula": "Y2CClF", "space_group": "P3m1", "property": "spin–orbit splittings at the band edges", "method": {"name": "r²SCAN with spin–orbit coupling", "program": "dft", "known_error": "In our tests on 11 semiconductors with no atom heavier than tellurium, r²SCAN's split-off energies were typically 5% under the measured ones (in Carrier and Wei, arXiv:cond-mat/0403409), while its gaps are usually too narrow, and its spin splittings have had only one test against measurement (Sakano et al., arXiv:1205.3005)."}, "notes": ["The bands, and so the gap, were made self-consistent with spin–orbit coupling, with no atom moved.", "The remaining notes are on the crystal's structure and ground state.", "The gap in r²SCAN+rVV10 is typically 20 to 30% too narrow, by our tests."], "caution": "The crystal's structure or ground state is in some doubt; see the notes after the results.", "structure": {"cell": {"a": 3.663, "c": 7.713}, "sites": [["Y", "1a", 0, 0, 0], ["Y", "1b", "1/3", "2/3", 0.3498], ["C", "1c", "2/3", "1/3", 0.1866], ["Cl", "1a", 0, 0, 0.5895], ["F", "1b", "1/3", "2/3", 0.8816]], "relaxed_in": "r²SCAN+rVV10", "starting_structure": "a calculated one from the Open Quantum Materials Database"}, "values": {"r²SCAN_gap_without_the_coupling_eV": 1.54, "r²SCAN_gap_with_the_coupling_eV": 1.54, "valence_top_at": "Γ", "conduction_bottom_at": "M", "valence_spin_splitting_meV": 0, "valence_spin_splitting_coefficient_α_eV_Å": "under 0.05", "conduction_spin_splitting_meV": 0, "conduction_spin_splitting_coefficient_α_eV_Å": "under 0.05"}, "ground_state": {"method": "r²SCAN+rVV10", "program": "dft", "energy_above_hull_meV_per_atom": 18, "magnetic_order": "none"}, "notes_on_the_results": {"notes": ["Without the coupling, neither edge is a threefold level that lies clear of the other bands, so no split-off energy is given.", "Spins at the valence edge: the band's two branches lie within 1 meV of each other. Near Γ they have no splitting that is linear in k, or one with a coefficient under 0.05 eV Å.", "Spins at the conduction edge: the band's two branches lie within 1 meV of each other. Near M they have no splitting that is linear in k, or one with a coefficient under 0.05 eV Å. The fit gives about 0.046, which is too small to be resolved here.", "The remaining notes are on the crystal's structure and ground state.", "The crystal's strongest bonds, judged by their lengths, formed layers before its relaxation, and now form a three-dimensional network."]}, "run_times": {"this_property": ["r²SCAN single point, 2 runs (5 atoms): 5 s (144 k-points) and 6 s (500 k-points) on 4 vCPUs.", "r²SCAN single point with band energies, 3 runs (5 atoms, 144 k-points): from 5 s (bands at 30 k-points) to 8 s (bands at 110 k-points) on 4 vCPUs (AMD EPYC), summing to 19 s.", "r²SCAN+SOC single point with band energies (5 atoms, 144 k-points, with a search for the band edges over many further k-points): 10 s on 16 vCPUs (AMD EPYC).", "Together these used 4.7 vCPU-minutes."]}}